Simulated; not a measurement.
{"formula": "Bi2Te3", "space_group": "R-3m", "property": "a dopant's or impurity's charge states, levels and formation energy", "of": {"defect": "Au on Bi's site"}, "series": ["Guests on Bi's site in Bi2Te3 (R-3m)", "Au on Bi's site in different crystals"], "results": {"r²SCAN+rVV10": {"method": {"name": "r²SCAN+rVV10 supercell at one k-point, searched from several starting structures in PBEsol, corrected for its size, and set against HSE06's band edges, with the energies of the states that are stable or nearly so from a larger supercell of 95 atoms at four k-points", "program": "VASP 6.6.1 for the supercells and the alignment of the band edges, and our DFT code for the host's permittivities, gap in HSE06 and competing phases, with our own scripts for the search, the relaxations and the size correction", "known_error": "As it's run here, against 33 measured levels of 4d and 5d metals on a site (21 in Si or Ge), this method was 0.18 eV off on average, or 14% of the gap (35% at worst), and mostly too high, where guessing mid-gap is 26% off. Any that it didn't find in the gap (5) count as at its edge. That passed our mark. For impurities of all sorts it missed our pass mark in Ge, since it lacked over a fifth of the levels and it often mistook the change from one guest to another: 29 levels were 24% of the gap off on average, and mostly too high. The tests of the method as it's run here weren't blind: the calculation, and our rules for which values count, were refined after results on those cases had been seen, though nothing was fitted to them. Formation energies were checked only for 8 interstitial 3d metals in Si, and were 0.43 eV (16%) from measured ones on average, and mostly too low.", "formation_energies": "They are VASP's, all raised by 0.05 eV, which is our DFT code's difference from it on single points at a charge of −2, each with its own elements. That is because VASP's PAW files here are lighter."}, "values": {"host_band_gap_in_HSE06_eV": 0.84, "stable_charges": null, "transition_levels": [{"charges": "-1/-2", "above_valence_band_eV": null, "below_conduction_band_eV": null}], "formation_energy_with_fermi_level_at_valence_band_top_eV": {"-1": null, "-2": 1.98}, "formation_energy_with_fermi_level_in_mid_gap_eV": 1.14, "growth_for_these_energies": {"chemical_potentials_from_elements_at_0_K_eV": {"Au": 0.0, "Bi": 0.0}}}, "bader_charges": {"method": "Bader's partition of r²SCAN+rVV10's density in our DFT code, on VASP's structures and spins, in units of e. They are usually much smaller than formal charges.", "by_the_cell's_charge": {"+2": {"guest": -0.17, "atom_that_it_replaces": 0.75, "nearest_neighbours": [{"element": "Te", "count": 4, "in_the_perfect_crystal": -0.54}]}, "0": {"guest": -0.16, "atom_that_it_replaces": 0.75, "nearest_neighbours": [{"element": "Te", "count": 5, "mean_charge": -0.32, "in_the_perfect_crystal": -0.51}]}, "−2": {"atom_that_it_replaces": 0.75, "nearest_neighbours": [{"element": "Te", "count": 3, "mean_charge": -0.29, "in_the_perfect_crystal": -0.42}]}}}, "second_code": {"method": "Our DFT code repeated the stable states in r²SCAN+rVV10 as single points on VASP's structures and spins, with its own PAW files and its own energies of the elements. It then searched each for a lower electronic state, with the spin free and the atoms held. The structures, the band edges, any change in a larger supercell and any hydrogen-like estimate are taken from the first calculation, so those aren't checked.", "formation_energy_from_the_elements_in_mid_gap": {"VASP_eV": 1.09, "dft_eV": 1.14, "difference_as_percent": 4.5}, "search_by_charge": {"+2": "It found no state more than 0.05 eV lower.", "0": "It found no state more than 0.05 eV lower.", "−2": "It found no state more than 0.05 eV lower."}}}, "HSE06": {"method": {"name": "HSE06 supercell at one k-point, with the atoms relaxed from where r²SCAN+rVV10 left them after a search in PBEsol, and corrected for its size, with r²SCAN+rVV10's changes of energy in a larger supercell of 95 atoms at four k-points", "program": "Our DFT code, after the semilocal runs in VASP 6.6.1, with our own scripts for the search, the relaxations and the size correction", "known_error": "As it's run here, against 33 measured levels of 4d and 5d metals on a site (21 in Si or Ge), this method was 0.12 eV off on average, or 10% of the gap (32% at worst), and mostly too high, where guessing mid-gap is 26% off. Any that it didn't find in the gap (6) count as at its edge. That passed our mark. For impurities of all sorts it missed our pass mark in Ge, since it lacked over a fifth of the levels and it often mistook the change from one guest to another: 30 levels were 24% of the gap off on average, and mostly too high. The tests of the method as it's run here weren't blind: the calculation, and our rules for which values count, were refined after results on those cases had been seen, though nothing was fitted to them."}, "values": {"host_band_gap_eV": 0.86, "stable_charges": null, "transition_levels": [{"charges": "+2/-2", "above_valence_band_eV": null, "below_conduction_band_eV": null}]}}, "DD-RSH-CAM": {"method": {"name": "DD-RSH-CAM supercell at one k-point, with the atoms relaxed from where r²SCAN+rVV10 left them after a search in PBEsol, and corrected for its size, with r²SCAN+rVV10's changes of energy in a larger supercell of 95 atoms at four k-points", "program": "Our DFT code, after the semilocal runs in VASP 6.6.1, with our own scripts for the search, the relaxations and the size correction", "known_error": "As it's run here, against 31 measured levels of 4d and 5d metals on a site (21 in Si or Ge), this method was 0.17 eV off on average, or 13% of the gap (32% at worst), and mostly too high, where guessing mid-gap is 25% off. Any that it didn't find in the gap (6) count as at its edge. That passed our mark. It gave no value for 2 more. For impurities of all sorts it missed our pass mark in Ge, since it lacked over a fifth of the levels and it often mistook the change from one guest to another: 30 levels were 23% of the gap off on average, and mostly too high. The tests of the method as it's run here weren't blind: the calculation, and our rules for which values count, were refined after results on those cases had been seen, though nothing was fitted to them."}, "values": {"host_band_gap_eV": 0.7, "stable_charges": null, "transition_levels": [{"charges": "0/-1", "above_valence_band_eV": null, "below_conduction_band_eV": null}, {"charges": "-1/-2", "above_valence_band_eV": null, "below_conduction_band_eV": null}]}}}, "formation_energy_from_the_elements_in_mid_gap": {"about": "The guest comes from its element at 0 K, and any atom that it replaces returns to its own, so no compound limits their chemical potentials. The Fermi level is in the middle of HSE06's gap, and each method has its own lowest charge there. The elements have r²SCAN's structures and magnetic orders in each method, but for weak moments and moves worth under 0.05 eV, and any change that r²SCAN found in a larger supercell is added in each. Unless it's noted otherwise, the r²SCAN and rev-vdW-DF2 values are VASP's, shifted by our DFT code's difference from it on single points in r²SCAN. The HSE06 value comes from the same code and supercells as its levels, with no dispersion forces. The rev-vdW-DF2 value comes from single points in VASP on r²SCAN's structures and spins, at each charge within 0.5 eV of the lowest in r²SCAN. HSE06's and rev-vdW-DF2's formation energies haven't been checked against measurements.", "r²SCAN+rVV10": {"program": "VASP, shifted towards our DFT code", "charge": -2, "energy_eV": 1.14}, "HSE06": {"no_value": "It isn't settled in this method."}, "rev-vdW-DF2": {"program": "VASP, shifted towards our DFT code", "charge": -2, "energy_eV": 1.22}, "agreement": {"on_the_sign": "they agree", "spread_eV": 0.08, "spread_as_percent_of_the_mean_size": 7}}, "explaining_quantities": {"about": "These are for the first supercell, and the charges that came out stable, except those whose energy is only an estimate. Each functional relaxes from the last one's structure, and stops once it's predicted to gain under 8 meV more (16 in r²SCAN, after its first step), so distances may be a few hundredths of an Å off its own minimum, or still the last one's. One k-point can split bonds that should be equal, by as much as 6% for a soft centre in a narrow gap, and so a splitting of that size doesn't show a real distortion. A guest's move off its site may be false too. Orbitals are Kohn–Sham ones at the supercell's one k-point, which misses the band edges, and count from that functional's own valence-band top with no correction for the cell's charge, so they aren't transition levels. The nearest atoms needn't all be bonded.", "host_band_edges_on_r²SCAN+rVV10's_structure_with_the_mean_potentials_aligned": {"r²SCAN+rVV10": {"valence_band_top_eV": 0.0, "conduction_band_bottom_eV": 0.66}, "HSE06": {"valence_band_top_eV": -0.18, "conduction_band_bottom_eV": 0.66}}, "host_static_permittivity_in_r²SCAN_principal_values": [23.5, 102.9, 102.9], "r²SCAN+rVV10": {"moments_and_shares": "within VASP's atomic spheres", "nearest_atoms_of_the_replaced_atom_Å": {"Te": [3.05, 3.08, 3.11, 3.25, 3.27, 3.28]}, "by_charge": {"+2": {"is_settled": false, "nearest_atoms_Å": {"Te": [2.71, 2.71, 2.73, 2.76, 3.34, 3.93]}, "guest_off_its_site_Å": 0.34, "largest_move_of_a_host_atom_Å": 0.69, "the_cell's_moment_μB": 0, "highest_filled_orbital": {"eV": -0.28, "percent_on_the_guest": 2}, "lowest_empty_orbital": {"eV": 0.34, "percent_on_the_guest": 23}}, "0": {"is_settled": false, "nearest_atoms_Å": {"Te": [2.73, 2.75, 2.75, 2.77, 3.3, 3.33]}, "guest_off_its_site_Å": 0.25, "largest_move_of_a_host_atom_Å": 0.53, "the_cell's_moment_μB": 0, "highest_filled_orbital": {"eV": -0.29, "percent_on_the_guest": 3}, "lowest_empty_orbital": {"eV": 0.29, "percent_on_the_guest": 24}}, "-2": {"is_settled": false, "nearest_atoms_Å": {"Te": [2.65, 2.66, 2.68, 4.08, 4.11, 4.2]}, "guest_off_its_site_Å": 1.32, "largest_move_of_a_host_atom_Å": 0.16, "the_cell's_moment_μB": 0, "highest_filled_orbital": {"eV": -0.22, "percent_on_the_guest": 11}, "lowest_empty_orbital": {"eV": 1.19, "percent_on_the_guest": 0}}}}, "HSE06": {"moments_and_shares": "Hirshfeld's and Voronoi's, in our DFT code", "nearest_atoms_of_the_replaced_atom_Å": {"Te": [3.05, 3.07, 3.09, 3.25, 3.27, 3.27]}, "by_charge": {"+2": {"is_settled": false, "nearest_atoms_Å": {"Te": [2.69, 2.7, 2.71, 2.75, 3.33, 3.99]}, "guest_off_its_site_Å": 0.36, "largest_move_of_a_host_atom_Å": 0.73, "the_cell's_moment_μB": 0, "highest_filled_orbital": {"percent_on_the_guest": 1}, "lowest_empty_orbital": {"eV": 0.71, "percent_on_the_guest": 14}}, "-2": {"is_settled": false, "nearest_atoms_Å": {"Te": [2.67, 2.67, 2.69, 4.12, 4.14, 4.22]}, "guest_off_its_site_Å": 1.32, "largest_move_of_a_host_atom_Å": 0.15, "the_cell's_moment_μB": 0, "highest_filled_orbital": {"percent_on_the_guest": 5}, "lowest_empty_orbital": {"eV": 1.47, "percent_on_the_guest": 1}}}}, "DD-RSH-CAM": {"moments_and_shares": "Hirshfeld's and Voronoi's, in our DFT code", "nearest_atoms_of_the_replaced_atom_Å": {"Te": [3.05, 3.08, 3.11, 3.25, 3.27, 3.28]}, "by_charge": {"-2": {"is_settled": false, "nearest_atoms_Å": {"Te": [2.68, 2.69, 2.71, 4.1, 4.13, 4.21]}, "guest_off_its_site_Å": 1.31, "largest_move_of_a_host_atom_Å": 0.15, "the_cell's_moment_μB": 0, "highest_filled_orbital": {"eV": -0.28, "percent_on_the_guest": 4}, "lowest_empty_orbital": {"eV": 1.29, "percent_on_the_guest": 1}}}}}, "structure": {"host": {"relaxed_in": "r²SCAN+rVV10", "relaxed_by": "our DFT code", "cell": {"a": 4.395, "c": 31.38}, "sites": [["Bi", "6c", 0, 0, 0.3984], ["Te", "3a", 0, 0, 0], ["Te", "6c", 0, 0, 0.2137]], "starting_structure": "a measured one from the Crystallography Open Database"}, "defect_in_r²SCAN+rVV10": {"supercell_vectors_Å": [[-10.987, 3.806, 0.0], [-2.197, 6.344, -10.46], [-2.197, -8.881, -10.46]], "the_16_nearest_atoms_from_the_guest_by_charge_Å": {"+2, not settled": [["Te", -1.84, -1.03, 1.7], ["Te", 1.82, -1.05, 1.71], ["Te", 1.96, 1.18, -1.48], ["Te", -1.95, 1.14, -1.6], ["Te", -0.02, -2.71, -1.95], ["Te", 0.01, 2.91, 2.64], ["Bi", 2.17, -3.76, 0.2], ["Bi", -2.14, -1.04, -3.67], ["Bi", -2.16, -3.8, 0.22], ["Bi", 4.38, 0.05, 0.32], ["Bi", -4.38, 0.04, 0.3], ["Bi", 2.23, 3.89, 0.5], ["Bi", -2.2, 3.95, 0.57], ["Bi", 0.05, 2.6, -3.75], ["Bi", 2.18, -1.31, -3.83], ["Te", 0.0, 5.04, -1.67]], "0, not settled": [["Te", 1.9, -1.06, 1.65], ["Te", -1.91, 1.14, -1.61], ["Te", 0.03, 2.16, 1.7], ["Te", 0.04, -2.24, -1.64], ["Te", -2.22, -1.33, 2.06], ["Te", 2.34, 1.37, -1.94], ["Bi", -2.15, -3.73, 0.34], ["Bi", -4.31, -0.04, 0.32], ["Bi", -2.18, 3.78, 0.23], ["Bi", 2.24, 3.77, 0.17], ["Bi", 2.24, -3.78, 0.19], ["Bi", 4.4, 0.04, 0.16], ["Bi", -2.12, -1.22, -3.88], ["Bi", 0.07, 2.59, -3.87], ["Bi", 2.31, -1.23, -3.87], ["Te", -4.32, -2.51, -1.8]], "-2, not settled": [["Te", -0.02, 2.61, 0.48], ["Te", 2.26, -1.32, 0.45], ["Te", -2.3, -1.31, 0.41], ["Te", 0.02, -2.44, 3.28], ["Te", -0.04, -2.39, -3.35], ["Te", -2.2, 1.38, 3.3], ["Te", 2.2, 1.41, 3.29], ["Te", 2.17, 1.33, -3.36], ["Te", -2.18, 1.34, -3.4], ["Bi", 2.18, -3.72, -1.34], ["Bi", -2.19, -3.72, -1.35], ["Bi", 2.14, 3.79, -1.31], ["Bi", 4.35, 0.02, -1.31], ["Bi", -4.34, 0.03, -1.35], ["Bi", -2.18, 3.8, -1.29], ["Bi", 0.0, 0.11, 5.01]]}}}, "notes": {"on all the methods": ["Charges from +2 to −2 were calculated, in a supercell of 50 atoms whose images lie 11.6 Å apart. There, at one mean-value k-point, away from Γ, VASP relaxed 96 defect structures with PBEsol, and then, with r²SCAN+rVV10, the best at each charge that the defect held. A relaxation stops, often at its first step in the second functional, once it is predicted to gain under 4 meV more in the first or 8 meV in the second (16 after its first step), and that gain is counted. One that runs out of steps may have up to 50 meV left. The size correction (after Kumagai and Oba) uses a static permittivity of 23 to 103 by axis. Of the structures in PBEsol, 52 began from random distortions, at charges of +2, +1, 0, −1 and −2, and seven of these came to no usable end. Where PBEsol left other forms near the best there, the lowest few were relaxed in r²SCAN+rVV10 too. Last, seven in PBEsol began from the best structure of a nearby charge. That stage found no clearly lower state that is counted.", "An electron that might trap itself beside it wasn't sought.", "Only the nearest neighbours are listed, so longer bonds may be left out.", "Every value leaves out spin–orbit coupling, which in r²SCAN+rVV10 narrows the host's gap by 0.60 eV (88%). It is strong in the 5d shell of Au, so any level or spin that involves that shell is less sure.", "The host was relaxed with its symmetry kept. On a coarser k-mesh that both codes took, VASP's gap with the supercell's PAW files differs from our DFT code's in HSE06 by −0.060 eV (−7.1%), and in DD-RSH-CAM by −0.023 eV (−3.4%). The conduction-band bottom is set by our DFT code's gap, so depths below it from VASP's cells would change by as much against VASP's own.", "DD-RSH-CAM's share of exact exchange comes from the electronic permittivity in r²SCAN, and wasn't made self-consistent. Fitted to the screening in the random-phase approximation on r²SCAN's bands, its inverse range is 1.16 Å⁻¹.", "Spin–orbit coupling closes the host's gap in r²SCAN, or nearly does, and may invert its bands, so that gap's change may understate how far the edges move.", "The search can still miss a lower structure. In 91 settled defects of a random sample, twelve further random starting structures at each charge that they held lowered the least energy at some Fermi level by over 0.1 eV in 11, in r²SCAN's first supercell. The median of those falls was 0.4 eV (17% of the gap), and the largest 1.9 eV. Counting unstable charges too, 27 of 424 states fell by over 0.1 eV. This record's values include no such further random structures.", "To scale any error here, 0.1 eV is 12% of this crystal's gap in HSE06. The tests and other runs of ours that the methods' notes cite mostly used earlier builds of the programs."], "on r²SCAN+rVV10": ["Aligned by the mean electrostatic potential, HSE06's valence-band top lies 0.18 eV below r²SCAN+rVV10's, and its conduction-band bottom level with r²SCAN+rVV10's, whose gap is 0.66 eV with the supercell's settings. Unless it is said below, a deep level stays put while those edges move, so its depth changes by that edge's shift.", "With r²SCAN+rVV10, VASP also relaxed the states that are stable or nearly so in a larger supercell, of 95 atoms whose images lie 15.2 Å apart, and corrected them likewise. That changed their energies by −0.04 eV at +2, −0.05 eV at +1, −0.11 eV at 0, −0.10 eV at −1 and −0.11 eV at −2. In that cell they and the perfect crystal were last relaxed with four k-points in place of one, which by itself changed their energies by up to 0.25 eV, except that a state with a trapped or a widely spread carrier kept one, and takes that change from a state without it. The results include those changes, while the structures and the relaxation that follows a capture are the first cell's. Any other charge takes the change of the nearest one that was repeated. Counting from the valence-band top, the first cell alone gave (+2/0) at 0.12 eV; (0/−2) unsettled at 0.16 eV. Not all of that is settled. A still larger cell might move the formation energy by up to as much again, either way.", "The level (−1/−2) isn't settled: at a charge of −1, its hole might trap itself in so polar a crystal, and no distortion that would trap it was calculated. It isn't clear whether one of its orbitals shifts with a band edge from r²SCAN to HSE06, which leaves its donor level unsettled.", "At a charge of 0, it has 6 Te at 2.73 to 3.33 Å, where Bi had 6 Te at 3.06 to 3.26 Å. At a charge of +2, it has 5 Te at 2.71 to 3.34 Å, where Bi had 6 Te at 3.06 to 3.26 Å (of which 1 Te is now 3.93 Å away), and lies 0.3 Å off the site, and two Te have formed a bond of 2.81 Å. At a charge of −2, it has 3 Te at 2.66 Å, where Bi had 6 Te at 3.06 to 3.26 Å (of which 3 Te are now 4.11 to 4.25 Å away), and lies 1.3 Å off the site.", "The following capture's numbers are only for information, and aren't settled, since the energy of one of its two charges isn't. At a charge of +2 the defect can capture an electron from the conduction-band bottom, which frees 0.50 eV. The atoms then move, by 3.6 amu^½ Å in mass-weighted distance, and give 0.19 eV to phonons, so the emission peaks at 0.31 eV. Of that relaxation, 0.04 eV is the correction for the cell's size, mostly for the ions' polarisation beyond it. The motion and its forces are only those within the cell. By the forces that set off that motion, the phonons' mean energy is 13 meV, and so the Huang–Rhys factor is 15. That makes the band 0.12 eV wide at half its height in the cold, and 0.24 eV at 300 K. The two states' parabolas cross 0.12 eV up, which is the classical barrier to capture without light. Any error in HSE06's gap passes into these energies. This capture is at the level (+2/+1), 0.34 eV above the valence-band top and 0.50 eV below the conduction-band bottom. That isn't among the levels above, since the state at a charge of +1 misses being stable by 0.26 eV where it comes nearest. In that state, with one unpaired electron and 54% of the atoms' spin on one Au and two Te, it has 5 Te at 2.77 to 3.32 Å, where Bi had 6 Te at 3.06 to 3.26 Å (of which 1 Te is now 3.85 Å away), and lies 0.3 Å off the site, and two Te have formed a bond of 2.81 Å.", "Where Au has a partly filled d or f shell, its levels are less sure, since r²SCAN misplaces such a shell.", "These further numbers aren't settled. By r²SCAN+rVV10's own states, at +2, +1, 0, −1 and −2, (−1/−2) lies 0.16 eV inside the valence band, and (0/−2) lies 0.16 eV above the valence-band top. A carrier in a wide orbital is counted from its band edge there, and moves with it from r²SCAN to HSE06. The energy of so spread a hole depends on the cell. At its one k-point, the perfect crystal's highest filled level lies 0.31 eV below the valence-band top.", "Whether a charge more positive than −1 is stable isn't known, since that turns on an energy that this method can't give.", "These numbers aren't settled, and are only for information. The charges that came out stable are +2, 0 and −2. With the Fermi level at the valence-band top, the formation energy came out at 1.49 eV at a charge of +2, 1.83 eV at +1, 1.66 eV at 0 and 1.98 eV or less at −1. A bound isn't a run's energy, but that of the next charge with a weakly bound carrier added. Counted from the valence-band top, the runs put the level (+2/0) at 0.08 eV and the level (0/−2) at 0.16 eV.", "The formation energies count from the elements at 0 K, and not from a real growth, since a compound that limits that is held out so that predictions can be checked on it. So they don't tell how readily the defect forms, and may be below zero."], "on HSE06": ["Our DFT code then relaxed the perfect cell and five of the defect's structures in HSE06, on the same lattice but without dispersion forces. The perfect cell's atoms moved by up to 0.03 Å, which gained 0.03 eV, and the defect's structures were given the same moves beforehand. The valence-band top and the gap of 0.86 eV are HSE06's by our DFT code for the crystal's own cell, whose atoms were relaxed likewise, but on a k-mesh and with its symmetry kept. That widened the gap by 0.02 eV.", "At each structure's end our DFT code searched for a lower electronic state, with the net spin free. The atoms were held in that search, so it can miss a state that is lower only once they have moved. For the states that count it found none more than 0.03 eV lower.", "With r²SCAN+rVV10, VASP also relaxed the states that are stable or nearly so in a larger supercell, of 95 atoms whose images lie 15.2 Å apart, and corrected them likewise. That changed their energies by −0.04 eV at +2, −0.05 eV at +1, −0.11 eV at 0, −0.10 eV at −1 and −0.11 eV at −2. In that cell they and the perfect crystal were last relaxed with four k-points in place of one, which by itself changed their energies by up to 0.25 eV, except that a state with a trapped or a widely spread carrier kept one, and takes that change from a state without it. HSE06 wasn't run in that cell, and its energies at those charges are given the same changes. Any other charge takes the change of the nearest one that was repeated.", "As the Fermi level rises through the gap, the defect's charge seems to go from +2 to −2. (+2/−2) isn't settled: at a charge of −1, its hole might trap itself in so polar a crystal, and no distortion that would trap it was calculated. Whatever that state's energy, the charges 0 and −2 cross 0.12 eV above the valence-band top and 0.75 eV below the conduction-band bottom. The charge of +2 may not be stable at all, since the state at a charge of −1 may lie lower.", "Counting from the valence-band top, the study from r²SCAN+rVV10's energies, in HSE06's gap of 0.84 eV on r²SCAN's structure, has (+2/0) at 0.08 eV; (0/−2) unsettled at 0.16 eV. Not all of that study's levels are settled.", "At a charge of +2, it has 5 Te at 2.69 to 3.33 Å, where Bi had 6 Te at 3.05 to 3.25 Å (of which 1 Te is now 3.99 Å away), and lies 0.4 Å off the site, and 3 Te atoms have moved 0.6 to 0.7 Å off their sites, and two Te have formed a bond of 2.75 Å. At a charge of −2, it has 3 Te at 2.68 Å, where Bi had 6 Te at 3.05 to 3.25 Å (of which 3 Te are now 4.14 to 4.27 Å away), and lies 1.3 Å off the site.", "At a charge of 0 it can rearrange, but the best such structure that was found misses being stable by 0.03 eV where it comes nearest: it has 5 Te at 2.72 to 3.34 Å, where Bi had 6 Te at 3.05 to 3.25 Å (of which 1 Te is now 3.32 Å away).", "The defect's own relaxation in HSE06 gained 0.04 eV at +2, 0.04 eV at +1, 0.02 eV at 0, 0.01 eV at −1 and 0.01 eV at −2.", "The following capture's numbers are only for information, and aren't settled, since one of its two states isn't counted as stable. At a charge of +2 the defect can capture an electron from the conduction-band bottom, which frees 0.51 eV. The atoms then move, by 4.0 amu^½ Å in mass-weighted distance, and give 0.23 eV to phonons, so the emission peaks at 0.27 eV. Of that relaxation, 0.05 eV is the correction for the cell's size, mostly for the ions' polarisation beyond it. The motion and its forces are only those within the cell. By the forces that set off that motion, the phonons' mean energy is 14 meV, and so the Huang–Rhys factor is 17. That makes the band 0.13 eV wide at half its height in the cold, and 0.26 eV at 300 K. The two states' parabolas cross 0.08 eV up, which is the classical barrier to capture without light. Any error in HSE06's gap passes into these energies. This capture is at the level (+2/+1), 0.36 eV above the valence-band top and 0.51 eV below the conduction-band bottom. That isn't among the levels above, since the state at a charge of +1 misses being stable by 0.23 eV where it comes nearest. In that state, with one unpaired electron and 69% of the atoms' spin on four Te and one Au, it has 5 Te at 2.76 to 3.30 Å, where Bi had 6 Te at 3.05 to 3.25 Å (of which 1 Te is now 3.90 Å away), and lies 0.3 Å off the site, and two Te have formed a bond of 2.76 Å.", "Where Au has a partly filled d or f shell, its levels are less sure, since its starting structures and spins come from semilocal functionals, and a hybrid too can misplace such a shell.", "These further numbers aren't settled. By HSE06's own states, at +2, +1, 0, −1 and −2, (−1/−2) lies 0.09 eV inside the valence band, and (+2/−2) lies 0.13 eV above the valence-band top. The energy of so spread a hole depends on the cell. At its one k-point, the perfect crystal's highest filled level lies 0.29 eV below the valence-band top, and the hole gains up to 0.07 eV by exchange with itself."], "on DD-RSH-CAM": ["Our DFT code then relaxed the perfect cell and five of the defect's structures in DD-RSH-CAM, on the same lattice but without dispersion forces. The perfect cell's atoms hardly moved. The valence-band top and the gap of 0.70 eV are DD-RSH-CAM's by our DFT code for the crystal's own cell, whose atoms were relaxed likewise, but on a k-mesh and with its symmetry kept. That hardly changed the gap. DD-RSH-CAM's share of exact exchange falls from 100% at short range to 4% at long range, which is the inverse of the crystal's electronic permittivity, and is half way between at 0.4 Å.", "At each structure's end our DFT code searched for a lower electronic state, with the net spin free. The atoms were held in that search, so it can miss a state that is lower only once they have moved. For the states that count it found none more than 0.03 eV lower.", "With r²SCAN+rVV10, VASP also relaxed the states that are stable or nearly so in a larger supercell, of 95 atoms whose images lie 15.2 Å apart, and corrected them likewise. That changed their energies by −0.04 eV at +2, −0.05 eV at +1, −0.11 eV at 0, −0.10 eV at −1 and −0.11 eV at −2. In that cell they and the perfect crystal were last relaxed with four k-points in place of one, which by itself changed their energies by up to 0.25 eV, except that a state with a trapped or a widely spread carrier kept one, and takes that change from a state without it. DD-RSH-CAM wasn't run in that cell, and its energies at those charges are given the same changes. Any other charge takes the change of the nearest one that was repeated.", "As the Fermi level rises through the gap, the defect's charge seems to go from 0 to −1, then −2. (0/−1) isn't settled: at a charge of 0, a further hole may well be held like the one before it, but this method can't show by how much. (−1/−2) isn't settled: at a charge of −1, its hole might trap itself in so polar a crystal, and no distortion that would trap it was calculated. It isn't known whether the defect can turn positive.", "Counting from the valence-band top, the study from r²SCAN+rVV10's energies, in HSE06's gap of 0.8 eV, has (+2/0) at 0.08 eV; (0/−2) unsettled at 0.16 eV. That puts (+2/0) 0.76 eV below HSE06's conduction-band bottom. Not all of that study's levels are settled.", "At a charge of −2, it has 3 Te at 2.69 Å, where Bi had 6 Te at 3.06 to 3.26 Å (of which 3 Te are now 4.13 to 4.26 Å away), and lies 1.3 Å off the site.", "At a charge of +2 it can rearrange, but the best such structure that was found misses being stable by 0.09 eV where it comes nearest: it has 5 Te at 2.71 to 3.34 Å, where Bi had 6 Te at 3.06 to 3.26 Å (of which 1 Te is now 3.96 Å away), and lies 0.4 Å off the site, and 3 Te atoms have moved 0.6 to 0.7 Å off their sites, and two Te have formed a bond of 2.77 Å.", "The defect's own relaxation in DD-RSH-CAM gained 0.02 eV at +2, 0.02 eV at +1, 0.01 eV at 0, 0.02 eV at −1 and 0.02 eV at −2.", "Where Au has a partly filled d or f shell, its levels are less sure, since its starting structures and spins come from semilocal functionals, and a hybrid too can misplace such a shell.", "These further numbers aren't settled. By DD-RSH-CAM's own states, at +2, +1, 0, −1 and −2, (−1/−2) lies 0.17 eV inside the valence band, and the metastable (0/−1) lies 0.07 eV above the valence-band top. The energy of so spread a hole depends on the cell. At its one k-point, the perfect crystal's highest filled level lies 0.32 eV below the valence-band top, and the hole gains up to 0.07 eV by exchange with itself."]}, "run_times": ["HSE06 single point, with a search for lower states, in our DFT code, 2 runs (50 atoms): 445 to 452 s each on 8 vCPUs (Intel Xeon).", "HSE06 relaxation, with a search for lower states, in our DFT code, 6 runs (50 atoms): 648 to 2,159 s each on 8 vCPUs (Intel Xeon).", "HSE06 band edges of the host in our DFT code, 2 runs (5 atoms): 8 to 10 s each on 16 vCPUs (AMD EPYC).", "HSE06 relaxation of the host's own cell in our DFT code (5 atoms): 56 s on 8 vCPUs (Intel Xeon).", "DD-RSH-CAM single point, with a search for lower states, in our DFT code (50 atoms): 494 s on 8 vCPUs (AMD EPYC).", "DD-RSH-CAM relaxation, with a search for lower states, in our DFT code, 6 runs (50 atoms): 234 to 3,947 s each on 8 vCPUs (AMD EPYC, Intel Xeon).", "DD-RSH-CAM band edges of the host in our DFT code (5 atoms): 10 s on 16 vCPUs (AMD EPYC).", "DD-RSH-CAM relaxation of the host's own cell in our DFT code (5 atoms): 15 s on 8 vCPUs (AMD EPYC).", "HSE06 single point of a reference in our DFT code, 2 runs (1 to 2 atoms): 9 to 69 s each on 8 vCPUs (AMD EPYC, Intel Xeon).", "r²SCAN+rVV10 single point, with a search for lower states, in our DFT code, 4 runs (50 atoms): 68 to 123 s each on 8 vCPUs (AMD EPYC, Intel Xeon).", "r²SCAN+rVV10 single point of a reference in our DFT code, 2 runs (1 to 2 atoms): 5 to 13 s each on 8 vCPUs (AMD EPYC, Intel Xeon)."]}